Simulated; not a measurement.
{"formula": "PbMgMn2F8", "space_group": "Cmmm", "property": "refractive index and optical absorption", "method": {"name": "r²SCAN+U by independent particles, moved to HSE06's gap, without excitons, local fields, phonons or spin–orbit coupling", "program": "dft", "known_error": "We have no test on magnets, and in our tests on 54 other crystals with direct gaps over 1.2 eV, it missed the refractive index measured below the gap by 3% on average."}, "notes": ["In a magnet one shift for all transitions is crude, and those within an ion's own shell, which colour many such crystals, are missing. If p, d or f levels of Pb form a band edge, spin–orbit coupling mixes them, which can brighten a weak or forbidden transition, though not one that parity forbids, and can shrink the spread between polarisations.", "Spin–orbit coupling, which is left out, narrows the band gap by an estimated 0.32 eV, and may move the onsets by as much.", "The onsets share the error of HSE06's gap. In our tests on 44 magnetic insulators of 3d metals, HSE06 missed the measured gap, mostly an edge of absorption, by 0.7 eV on average, and was usually too wide.", "Coordinates of k are in the reciprocal axes of the conventional cell.", "The remaining notes are on the crystal's structure and ground state.", "In our tests on five chlorides and bromides, the gap in r²SCAN with a U was up to 1.5 eV too narrow. We have tested no fluoride, whose gap may be several eV too narrow.", "With spin–orbit coupling a gap in r²SCAN+U is usually too narrow, so it needn't be nearer the real one than the gap without.", "r²SCAN+U can choose the wrong magnetic order, or give one to a crystal that really has none."], "structure": {"cell": {"a": 6.919, "b": 7.141, "c": 6.847}, "sites": [["Pb", "2a", 0, 0, 0], ["Mg", "2d", 0, 0, 0.5], ["Mn", "4l", 0, 0.5, 0.2678], ["F", "4i", 0, 0.3311, 0], ["F", "4j", 0, 0.2919, 0.5], ["F", "8o", 0.2, 0, 0.2925]], "relaxed_in": "r²SCAN+U (U = 1.7 eV on Mn)", "starting_structure": "a calculated one from the Alexandria database"}, "values": {"refractive_index_at_long_wavelengths": 1.57, "electronic_permittivity": 2.45, "refractive_index_at_589_nm": 1.58, "refractive_index_at_589_nm_by_polarisation": {"along a": 1.57, "along b": 1.58, "along c": 1.6}, "birefringence_at_long_wavelengths": 0.03, "birefringence_at_589_nm": 0.03, "abbe_number": 47, "onset_of_direct_absorption_at_1_per_μm_eV": 5.4, "onset_above_band_gap_eV": 0.32, "onset_of_direct_absorption_at_10_per_μm_eV": 6.24, "direct_absorption_at_589_nm_per_μm": 0, "efficiency_of_an_ideal_solar_cell_0.5_μm_thick_by_direct_absorption_percent": 0.0}, "ground_state": {"method": "r²SCAN+U", "program": "dft", "energy_above_hull_meV_per_atom": 60, "magnetic_order": "antiferromagnetic"}, "notes_on_the_results": {"notes": ["Every transition is moved up by 1.07 eV, which makes the least direct gap 5.15 eV, as in HSE06. The band gap in HSE06 is 5.08 eV, and without phonons nothing is absorbed between the two.", "The transition across r²SCAN+U's least direct gap, at the zone-boundary point k = (0.5, 0.5, 0), is forbidden or nearly so: its Kane energy 2|p|²/m is under 0.01 eV. The first transition at that point whose mean Kane energy is 1 eV or more lies 0.95 eV higher.", "Some polarisation reaches 1 per μm at 5.34 eV, and at 5.99 eV all of them do, a spread of 0.65 eV. By axis, it is first reached at 5.40 eV along a, 5.34 eV along b and 5.99 eV along c.", "Up to 12 eV, the mean ε₂, smoothed by 0.1 eV, has peaks of 1.6 at 7.4 eV, 1.5 at 8.1 eV, 2.0 at 9.1 eV and 1.9 at 10.2 eV."]}, "run_times": {"this_property": ["HSE06 single point with band energies (12 atoms, 32 k-points, bands at 1 k-point, spin-polarised): 35 s on 16 vCPUs (Intel Xeon).", "r²SCAN+U single point with independent-particle optics (12 atoms, 216 k-points, 102 bands, k·p interpolation between the k-points, spin-polarised): 6.8 min on 4 vCPUs (Intel Xeon).", "r²SCAN+U single point with independent-particle optics (12 atoms, 216 k-points, 1 k-point for the optics, 32 empty bands, spin-polarised): 3.8 min on 4 vCPUs (Intel Xeon).", "Together these used 52 vCPU-minutes."]}}